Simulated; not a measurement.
{"formula": "Fe2RhPt6", "space_group": "C2/m", "property": "relaxed structure and formation energy", "method": {"name": "r²SCAN", "program": "our DFT code", "known_error": "On magnetic metals in our tests, it missed measured formation enthalpies by 0.08 eV per atom and volumes by 2% on average. Its competing phases and elements may have used any of our builds. Put on one zero, their energies agreed within 0.13 meV per atom in nine of ten, but about one magnetic run in fifty ended in another state."}, "notes": ["A learned potential took the relaxation's first steps, and DFT finished it. No distortion of lower symmetry was looked for, except any that an order of spins or orbitals brings, so the crystal may be unstable against one.", "The values with spin–orbit coupling rest on a further run, with no atom moved and the spins started along c. All the others leave it out. In our tests on six compounds, our DFT code and VASP differed by 0.01 eV per atom on average in the coupling's effect on the formation energy.", "The hull is built from a list of measured and predicted phases of these elements, in the same method. Most of those were relaxed by a learned potential and then loosely by DFT, which in a few left the potential's cell as it was.", "In our tests the cohesive energies of 22 transition metals missed by 0.4 eV per atom on average, and a compound carries its elements' errors in proportion.", "The states at the Fermi level are averaged over about 0.1 eV.", "A label such as Pt1 counts that element's sites, in the structure's order.", "The formation energy is relative to ferromagnetic bcc Fe, fcc Rh and fcc Pt.", "Our list of phases has no other structure of this formula, so none was compared.", "r²SCAN puts the magnetic metals Cr, Fe and Co too low in energy beside many of their compounds, so one that has been made can seem unstable, most of all where that element is among its competing phases. In our tests, the formation energies of CoSb, Co₂P, Zr₂Co, HfCo₂, FeGe, FeSi and Cr₃Si lay about 0.1 to 0.2 eV per atom above measured ones, but those of Pt's alloys with Cr or Fe (CrPt₃, FePt, FePt₃ and Fe₃Pt) lay about as far below.", "The magnetic orders were compared without spin–orbit coupling, which is strong on Rh, and can change which is lowest.", "r²SCAN can give a metal moments that are too large, or that the real one lacks, and can choose the wrong order."], "structure": {"cell": {"a": 8.682, "b": 3.892, "c": 8.234, "beta": 108.88}, "sites": [["Fe", "4i", 0.335, 0, 0.7784], ["Rh", "2a", 0, 0, 0], ["Pt", "4i", 0.0051, 0, 0.6744], ["Pt", "4i", 0.3302, 0, 0.4448], ["Pt", "4i", 0.3342, 0, 0.1046]], "relaxed_in": "r²SCAN", "before_relaxation": {"source": "a calculated one from the Alexandria database", "space_group": "C2/m", "cell": {"a": 8.736, "b": 3.907, "c": 8.287, "beta": 108.73}, "sites": [["Fe", "4i", 0.3341, 0, 0.7768], ["Rh", "2a", 0, 0, 0], ["Pt", "4i", 0.0048, 0, 0.6751], ["Pt", "4i", 0.33, 0, 0.4439], ["Pt", "4i", 0.3334, 0, 0.1044]]}}, "values": {"formation_energy_eV_per_atom": -0.22, "energy_above_hull_meV_per_atom": 45, "cohesive_energy_eV_per_atom": 5.65, "band_gap_eV": 0.0, "states_at_fermi_level_per_eV_per_atom": 0.81, "unenhanced_sommerfeld_coefficient_mJ_per_K2_per_mol_of_atoms": 1.91, "density_g_per_cm3": 17.47, "volume_Å3_per_atom": 14.63, "magnetic_order": "ferromagnetic", "kind_of_order_is_decided_in_this_method": true, "net_moment_μB_per_formula_unit": 9.82, "formation_energy_with_spin_orbit_eV_per_atom": -0.208, "band_gap_with_spin_orbit_eV": 0.0, "states_at_fermi_level_with_spin_orbit_per_eV_per_atom": 0.83, "dimensions_of_bonding": 3, "is_polar": false, "nearest_neighbours_Å": {"Fe–Pt": 2.69, "Pt–Pt": 2.7, "Rh–Pt": 2.7}, "neighbours": {"Fe": "10 Pt at 2.69 to 2.79 Å and 2 Rh at 2.73 Å [cuboctahedron]", "Rh": "8 Pt (2 at 2.70, 4 at 2.72 and 2 at 2.75 Å) and 4 Fe at 2.73 Å [cuboctahedron]", "Pt1": "1 Rh at 2.70 Å, 3 Fe (1 at 2.71 and 2 at 2.74 Å) and 8 Pt at 2.72 to 2.84 Å [cuboctahedron]", "Pt2": "9 Pt at 2.71 to 2.81 Å and 3 Fe (1 at 2.73 and 2 at 2.74 Å) [cuboctahedron]", "Pt3": "4 Fe (1 at 2.69, 1 at 2.72 and 2 at 2.79 Å), 5 Pt (2 at 2.70, 2 at 2.72 and 1 at 2.81 Å) and 3 Rh (2 at 2.72 and 1 at 2.75 Å) [cuboctahedron]"}, "shortest_distances_of_other_pairs_Å": {"Fe–Fe": 3.84, "Rh–Rh": 3.89}, "lowest_mixture_of_other_formulas": [{"formula": "FePt3", "space_group": "Pm-3m", "share_of_atoms": 0.889, "formation_energy_eV_per_atom": -0.297, "structure_is_from": "the Materials Project"}, {"formula": "Rh", "share_of_atoms": 0.111}], "energy_above_that_mixture_meV_per_atom": 45}, "run_times": {"relaxation_and_ground_state": ["The learned potential PET-OMat, first guess at the structure, which DFT may not use (9 atoms): 11 s on 4 vCPUs (AMD EPYC).", "Our DFT code, r²SCAN single point, 4 runs (9 atoms): from 11 s (240 k-points, light settings) to 27 s (240 k-points, spin-polarised, light settings) on 4 vCPUs (AMD EPYC), summing to 68 s.", "Our DFT code, r²SCAN single point, 18 runs (spin-polarised): from 9 s (9 atoms, 288 k-points, light settings) to 1.9 min (36 atoms, 96 k-points, light settings) on 16 vCPUs, summing to 8.0 min.", "Our DFT code, r²SCAN relaxation, 4 runs (spin-polarised): from 19 s (9 atoms, 288 k-points, 4 steps) to 38 s (9 atoms, 810 k-points, 4 steps) on 16 vCPUs (AMD EPYC), summing to 1.9 min.", "Our DFT code, r²SCAN single point (9 atoms, 240 k-points, spin-polarised, light settings): 1.8 min on 16 vCPUs (AMD EPYC).", "Our DFT code, r²SCAN single point with band energies (9 atoms, 810 k-points, bands at 482 k-points, spin-polarised): 48 s on 16 vCPUs (AMD EPYC).", "Our DFT code, r²SCAN single point with density of states (9 atoms, 144 k-points, 1,152-point k-mesh for the density of states, spin-polarised): 17 s on 16 vCPUs (AMD EPYC).", "Our DFT code, r²SCAN+SOC single point with density of states (9 atoms, 144 k-points, 1,152-point k-mesh for the density of states): 63 s on 16 vCPUs (AMD EPYC).", "Together these used 3.8 vCPU-hours."]}}